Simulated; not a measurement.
{"formula": "NiO2", "space_group": "P6_3mc", "property": "electric field gradients and quadrupole couplings", "method": {"name": "r²SCAN+U+rVV10 (U = 2.4 eV on Ni)", "program": "our DFT code", "known_error": "In our tests on 74 crystals, none a known magnet or with a U, 83 quadrupole couplings lay typically 10% from the measured ones, but small ones can be far off, and in four salts with nearly degenerate d orbitals Fe's Mössbauer splittings were mostly 1.6 to 3 times too large."}, "notes": ["The gradients are for atoms at rest. Vzz is the tensor's principal value of largest size. A coupling is the size of eQVzz/h, for the isotope's tabulated quadrupole moment Q (Stone, IAEA, INDC(NDS)-0833, 2021). A site's number counts its element's sites in the structure's order.", "The gradient at Ni is less sure than the known error says. In our repeats of gradients over 0.3 × 10²¹ V/m² that passed our other checks, our DFT code's and VASP's sizes differed by over a quarter at 17 of 48 sites of Ni and 12 of 44 of Ir, against 4% of all others.", "The remaining notes are on the crystal's structure and ground state.", "In a compound of low-spin Fe, Co or Ni without moments, the gap in r²SCAN+U+rVV10 can be too wide as well as too narrow."], "structure": {"cell": {"a": 2.77, "c": 8.703}, "sites": [["Ni", "2b", "1/3", "2/3", 0], ["O", "2a", 0, 0, 0.1085], ["O", "2b", "1/3", "2/3", 0.3916]], "relaxed_in": "r²SCAN+U+rVV10 (U = 2.4 eV on Ni)", "starting_structure": "a calculated one from the Alexandria database"}, "values": {"sites": {"Ni": {"Vzz_1e21_V_per_m2": -2.04, "asymmetry": 0.0, "isotope": "61Ni", "quadrupole_coupling_size_MHz": 7.98, "highest_NQR_line_MHz": 3.99}, "O1": {"Vzz_1e21_V_per_m2": -4.0, "asymmetry": 0.0, "Vzz_axis": "along c", "isotope": "17O", "quadrupole_coupling_size_MHz": 2.48, "highest_NQR_line_MHz": 0.743}, "O2": {"Vzz_1e21_V_per_m2": -4.05, "asymmetry": 0.0, "Vzz_axis": "along c", "isotope": "17O", "quadrupole_coupling_size_MHz": 2.51, "highest_NQR_line_MHz": 0.752}}}, "ground_state": {"method": "r²SCAN+U+rVV10", "program": "our DFT code", "energy_above_hull_meV_per_atom": 155, "magnetic_order": "none"}, "notes_on_the_results": {"notes": ["By Löwdin's projections, O1's p orbital along the axis of Vzz holds 1.66 electrons, and the two across it 1.57 each on average; O2's p orbital along the axis of Vzz holds 1.66 electrons, and the two across it 1.57 each on average. These counts move charge from anions to cations, so they compare only between sites with like neighbours, and to about 0.03 electron. In our tests an imbalance of under 0.2 electron followed the gradient poorly."]}, "run_times": {"this_property": ["Our DFT code, r²SCAN+U+rVV10 single point with electric field gradients (6 atoms, 845 k-points): 11 s on 4 vCPUs (AMD EPYC).", "Our DFT code, r²SCAN+U+rVV10 single point (6 atoms, 845 k-points): 11 s on 4 vCPUs (AMD EPYC).", "Together these used 88 vCPU-seconds."]}}